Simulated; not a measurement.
{"formula": "K2SnAs2Se6", "space_group": "P-3", "property": "spin–orbit splittings at the band edges", "method": {"name": "r²SCAN with spin–orbit coupling", "program": "dft", "known_error": "In our tests on 11 semiconductors with no atom heavier than tellurium, r²SCAN's split-off energies were typically 5% under the measured ones (in Carrier and Wei, arXiv:cond-mat/0403409), while its gaps are usually too narrow, and its spin splittings have had only one test against measurement (Sakano et al., arXiv:1205.3005)."}, "notes": ["The bands, and so the gap, were made self-consistent with spin–orbit coupling, with no atom moved.", "The crystal has an inversion, which with time reversal keeps every level twofold, so no band's spins are split.", "Coordinates of k are in the reciprocal axes of the conventional cell."], "caution": "The crystal's structure or ground state is in some doubt; see the notes after the results.", "values": {"r²SCAN_gap_without_the_coupling_eV": 0.98, "r²SCAN_gap_with_the_coupling_eV": 0.98, "valence_top_at": "near k = (0.06, 0.22, 0.5)", "conduction_bottom_at": "Γ", "valence_spin_splitting_meV": 0, "valence_spin_splitting_coefficient_α_eV_Å": 0, "conduction_spin_splitting_meV": 0, "conduction_spin_splitting_coefficient_α_eV_Å": 0}, "structure": {"cell": {"a": 7.045, "c": 7.342}, "sites": [["K", "2d", "1/3", "2/3", 0.3955], ["Sn", "1a", 0, 0, 0], ["As", "2d", "1/3", "2/3", 0.9325], ["Se", "6g", 0.1051, 0.3355, 0.7667]], "relaxed_in": "r²SCAN+rVV10", "starting_structure": "a calculated one, made by putting other elements into a structure from the Materials Project or the Crystallography Open Database and relaxing it with the learned potential PET-OMat"}, "ground_state": {"method": "r²SCAN+rVV10", "program": "dft", "energy_above_hull_meV_per_atom": 0, "magnetic_order": "none"}, "notes_on_the_results": {"notes": ["Without the coupling, neither edge is a threefold level that lies clear of the other bands, so no split-off energy is given.", "The remaining notes are on the crystal's structure and ground state.", "At its size, the gap in r²SCAN+rVV10 is typically 20 to 40% too narrow, by our tests, and can be under half the real one."]}, "run_times": {"this_property": ["r²SCAN single point, 2 runs (11 atoms): 5 s (36 k-points) and 13 s (135 k-points) on 4 vCPUs (Intel Xeon).", "r²SCAN single point with band energies, 4 runs (11 atoms, 36 k-points): from 11 s (bands at 33 k-points) to 30 s (bands at 45 k-points) on 4 vCPUs (Intel Xeon), summing to 79 s.", "r²SCAN+SOC single point with band energies (11 atoms, 36 k-points, with a search for the band edges over many further k-points): 18 s on 16 vCPUs (Intel Xeon).", "Together these used 11 vCPU-minutes."]}}